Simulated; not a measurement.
{"formula": "Y", "space_group": "P6_3/mmc", "property": "sound speeds, the Debye temperature, and rough estimates of the thermal conductivity", "method": {"name": "Christoffel's equation for sound, starting from the crystal as relaxed in r²SCAN+rVV10", "program": "dft", "run_in": "r²SCAN+rVV10", "by_quantity": ["Debye temperature, longitudinal speed of sound, transverse speed of sound: r²SCAN+rVV10, from the elastic constants"], "in_general": "The elastic constants, from strained cells in the ground state's own method, give the speeds and the Debye temperature. Cahill's model gives the conductivity of a glass, and Slack's formula a rough one for the crystal, with no scattering calculated and the anharmonicity guessed from Poisson's ratio. In our test on 51 measured crystals, with r²SCAN's elastic constants, Slack's was typically off by a factor of 2.6, either way. The ground state's own program gives the stresses. Our own scripts fit the elastic constants to them, and apply the published formulas."}, "structure": {"cell": {"a": 3.626, "c": 5.85}, "sites": [["Y", "2c", "1/3", "2/3", 0.25]], "relaxed_in": "r²SCAN+rVV10", "starting_structure": "a measured one from the Crystallography Open Database"}, "values": {"longitudinal_sound_speed_of_a_polycrystal_in_km/s": 4.26, "shear_sound_speed_of_a_polycrystal_in_km/s": 2.55, "Debye_mean_of_the_sound_speeds_in_km/s": 2.82, "highest_sound_speed_in_any_direction_in_km/s": 4.36, "lowest_sound_speed_in_any_direction_in_km/s": 2.49, "acoustic_impedance_of_a_polycrystal_in_MRayl": 18.9, "Debye_temperature_from_the_elastic_constants_in_K": 261, "least_lattice_thermal_conductivity_at_300_K_by_Cahill's_model_in_W/(m_K)": 0.48, "lattice_thermal_conductivity_at_300_K_by_Slack's_formula_in_W/(m_K)": null}, "notes_on_the_results": {"notes": ["Sound, from the elastic constants by the DFT code's r²SCAN+rVV10: in a polycrystal 4.26 km/s lengthwise and 2.55 in shear, from a bulk modulus of 42.0 GPa, a shear modulus of 28.9 GPa and a density of 4.43 g/cm³. Its acoustic impedance is 18.9 MRayl.", "The three waves' speeds in km/s are 4.36, 2.50 and 2.49 along a; 4.31, 2.50 and 2.50 along c. Over all directions they range from 2.49 to 4.36.", "Debye temperature: 261 K, from a mean speed of 2.82 km/s, which is over the single crystal's directions and weights the slowest waves most.", "Cahill's model gives 0.48 W/(m K) at 300 K for the conductivity that its lattice would have as a glass, which is roughly the least that it could have.", "In r²SCAN+rVV10 it is a metal, whose electrons carry and scatter heat, so Slack's estimate is left out."]}, "run_times": {"this_calculation": ["r²SCAN+rVV10 relaxation in a fixed cell for the elastic constants, 5 runs (2 atoms, 7,406 k-points, spin-polarised): from 10 s (1 step) to 1.7 min (3 steps) on 16 vCPUs, summing to 3.8 min."]}}